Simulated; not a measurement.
{"formula": "ZnAlCrO4", "space_group": "Imma", "property": "band gap and magnetic moments under pressure", "method": {"name": "r²SCAN+U (U = 1 eV on Cr), from cells of slightly less and more volume with the shape and atoms relaxed, at 0 K", "program": "dft", "known_error": "In our tests of r²SCAN on nine mostly stiff crystals without moments, the gap's dE/d ln V was on average 1.0 eV from the measured one and its dE/dP 7 meV per GPa, though a soft crystal's error per GPa can be many times that, and those tests say nothing of a magnet's slopes."}, "notes": ["The remaining notes are on the crystal's structure and ground state.", "In our tests on oxides, the gap in r²SCAN with a U missed measured ones by 0.5 eV on average, and was about as often too wide as too narrow.", "r²SCAN+U can choose the wrong magnetic order, or give one to a crystal that really has none."], "structure": {"cell": {"a": 5.763, "b": 5.816, "c": 8.246}, "sites": [["Zn", "4e", 0, 0.25, 0.6264], ["Al", "4c", 0.25, 0.25, 0.25], ["Cr", "4a", 0, 0, 0], ["O", "8h", 0, 0.0308, 0.241], ["O", "8i", 0.2325, 0.25, 0.0198]], "relaxed_in": "r²SCAN+U (U = 1 eV on Cr)", "starting_structure": "a calculated one, made by putting other elements into a structure from the Materials Project or the Crystallography Open Database and relaxing it with the learned potential PET-OMat"}, "values": {"gap_slope_with_pressure_meV_per_GPa": 9.5, "gap_slope_with_log_volume_eV": -1.95, "least_direct_gap_slope_with_log_volume_eV": -1.72, "log_moment_slope_with_log_volume": 0.18, "hydrostatic_bulk_modulus_GPa": 205}, "ground_state": {"method": "r²SCAN+U", "program": "dft", "energy_above_hull_meV_per_atom": 2, "band_gap_eV": 3.52, "magnetic_order": "antiferromagnetic"}, "notes_on_the_results": {"notes": ["With 2% less and more volume (steps of 0.02 in ln V), and the shape and atoms relaxed, in the same magnetic order, the pressure changes by +4.27 and −3.92 GPa, which is a bulk modulus of 205 GPa. Each 1% of volume changes a by 0.36%, b by 0.35% and c by 0.29%.", "The r²SCAN+U gap changes by +39 meV when squeezed and by −39 meV when stretched, so dE/d ln V is −1.95 eV and dE/dP is 9.5 meV per GPa.", "The least direct gap changes by +34 meV when squeezed and by −35 meV when stretched, so its dE/d ln V is −1.72 eV and its dE/dP is 8.4 meV per GPa.", "The integral of the spin density's size, which is 0.45 μB per atom, changes by −0.36% when squeezed and by +0.36% when stretched, so d ln m/d ln V is 0.18."]}, "run_times": {"this_property": ["r²SCAN+U relaxation in a fixed cell, 6 runs (28 atoms, 150 k-points, spin-polarised): from 25 s (2 steps) to 41 s (4 steps) on 16 vCPUs, summing to 3.3 min.", "r²SCAN+U single point with band energies, 3 runs (28 atoms, 150 k-points, bands at 47 k-points, spin-polarised): 23 to 53 s each on 16 vCPUs, summing to 1.7 min.", "Together these used 80 vCPU-minutes."]}}